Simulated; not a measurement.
{"formula": "RbBiBeS3", "space_group": "P2_1/m", "property": "band gap", "method": {"name": "HSE06, without phonons or spin–orbit coupling, but for the values that name the coupling", "program": "dft", "known_error": "In our tests on 56 compounds of Tl, Pb or Bi, HSE06 without spin–orbit coupling missed the measured gap by 0.5 eV on average, and was usually too wide."}, "notes": ["HSE06's band edges were sought on its k-mesh, at points where the ground state's bands lie at or near their edges, and where its own levels pointed to a narrower gap. So a place that symmetry doesn't fix is usually taken from those bands, and is only rough.", "The change that spin–orbit coupling makes to the gap is from HSE06 made self-consistent with it.", "In our tests on 16 gaps under 4 eV, HSE06 with the coupling was 0.2 eV narrower than measured on average, and it can be 1 eV narrower in an ionic crystal.", "Coordinates of k are in the reciprocal axes of the conventional cell."], "values": {"band_gap_eV": 2.62, "gap_type": "indirect", "valence_top_at": "near k = (0, 0.2, 0)", "conduction_bottom_at": "zone-boundary point k = (0.5, 0, −0.5)", "least_direct_gap_eV": 2.93, "least_direct_gap_at": "near k = (0.5, 0.14, −0.5)", "band_gap_with_spin_orbit_eV": 2.07, "least_direct_gap_with_spin_orbit_eV": 2.41}, "structure": {"cell": {"a": 9.059, "b": 3.876, "c": 9.442, "beta": 106.13}, "sites": [["Rb", "2e", 0.2214, 0.25, 0.1766], ["Bi", "2e", 0.1491, 0.25, 0.6564], ["Be", "2e", 0.5981, 0.25, 0.0755], ["S", "2e", 0.4847, 0.25, 0.849], ["S", "2e", 0.839, 0.25, 0.1313], ["S", "2e", 0.8488, 0.25, 0.5656]], "relaxed_in": "r²SCAN+rVV10", "starting_structure": "a calculated one from the Alexandria database"}, "ground_state": {"method": "r²SCAN+rVV10", "program": "dft", "energy_above_hull_meV_per_atom": 70, "band_gap_eV": 2.19, "band_gap_with_spin_orbit_eV": 1.67, "magnetic_order": "none"}, "run_times": {"this_property": ["HSE06 single point with band energies, 2 runs (12 atoms): 4 s (12 k-points, bands at 2 k-points) and 22 s (30 k-points, bands at 5 k-points) on 16 vCPUs (AMD EPYC).", "HSE06+SOC single point with band energies (12 atoms, 12 k-points, bands at 2 k-points): 53 s on 16 vCPUs (Intel Xeon).", "Together these used 21 vCPU-minutes."]}}